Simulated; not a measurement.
{"formula": "ZrNi2Cu", "space_group": "Pmmn", "property": "electric field gradients and quadrupole couplings", "method": {"name": "r²SCAN", "program": "our DFT code", "known_error": "In our tests on 74 crystals, 83 quadrupole couplings of various elements lay typically 10% from the measured ones, and within 25% four times in five, though small ones can be far off."}, "notes": ["The gradients are for atoms at rest. Vzz is the tensor's principal value of largest size. A coupling is the size of eQVzz/h, for the isotope's tabulated quadrupole moment Q (Stone, IAEA, INDC(NDS)-0833, 2021).", "The gradient at Ni is less sure than the known error says. In our repeats of gradients over 0.3 × 10²¹ V/m² that passed our other checks, our DFT code's and VASP's sizes differed by over a quarter at 17 of 48 sites of Ni and 12 of 44 of Ir, against 4% of all others."], "caution": "Some of these results are doubtful; see the notes after them.", "values": {"sites": {"Zr": {"Vzz_1e21_V_per_m2": 2.47, "asymmetry": 0.11, "isotope": "91Zr", "quadrupole_coupling_size_MHz": 10.5, "highest_NQR_line_MHz": 3.14}, "Ni": {"Vzz_1e21_V_per_m2": -0.89, "asymmetry": 0.29, "isotope": "61Ni", "quadrupole_coupling_size_MHz": 3.47, "highest_NQR_line_MHz": 1.76}, "Cu": {"Vzz_1e21_V_per_m2": 4.7, "asymmetry": 0.24, "Vzz_axis": "along b (towards a neighbouring Zr)", "isotope": "63Cu", "quadrupole_coupling_size_MHz": 25.0, "highest_NQR_line_MHz": 12.6}}}, "structure": {"origin_choice": 2, "cell": {"a": 4.302, "b": 5.336, "c": 4.634}, "sites": [["Zr", "2a", 0.25, 0.25, 0.1601], ["Ni", "4e", 0.25, 0.0056, 0.664], ["Cu", "2b", 0.25, 0.75, 0.2161]], "relaxed_in": "r²SCAN", "starting_structure": "a guess, made by putting other elements into a known structure and scaling its cell"}, "ground_state": {"method": "r²SCAN", "program": "our DFT code", "energy_above_hull_meV_per_atom": 43, "magnetic_order": "none"}, "notes_on_the_results": {"notes": ["By Löwdin's projections, Cu's d orbitals hold 9.68 electrons, and dxy + dx²−y² − (dxz + dyz)/2 − dz² is +0.03, with z along the axis of Vzz. These counts move charge from anions to cations, so they compare only between sites with like neighbours, and to about 0.03 electron. A positive imbalance makes Vzz more positive, but uneven p orbitals, which aren't counted, often outweigh it.", "At Zr and Ni, a coarser mesh of k-points may change the gradient by up to a quarter, or by 0.04 × 10²¹ V/m² where it is small."]}, "run_times": {"this_property": ["Our DFT code, r²SCAN single point with electric field gradients, 2 runs (8 atoms): 16 s (1,760 k-points) and 31 s (3,640 k-points) on 16 vCPUs (AMD EPYC).", "Our DFT code, r²SCAN single point (8 atoms, 864 k-points): 46 s on 4 vCPUs (AMD EPYC).", "Together these used 16 vCPU-minutes."]}}